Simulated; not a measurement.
{"formula": "BeH2", "space_group": "Ibam", "property": "the elastic constants, and the bulk, shear and Young's moduli", "method": {"name": "small strains, starting from the crystal as relaxed in optB88-vdW", "program": "VASP 6.6.1", "run_in": "optB88-vdW", "as_run": ["VASP strained the relaxed crystal, in optB88-vdW."], "by_quantity": ["bulk modulus: optB88-vdW, Hill's mean"], "in_general": "The cell is strained slightly along each independent direction, its atoms are relaxed, and the elastic constants are read from the stresses, in the ground state's own method and magnetic order. The moduli are Hill's means for a dense polycrystal at 0 K. They say how a perfect crystal gives at first, and nothing of when it yields or breaks. Our DFT code, VASP or ABINIT gives the forces and stresses, and our own scripts fit the constants to them. Outside our DFT code they also relax the atoms, and they correct VASP's stress for its cutoff."}, "notes": ["VASP strained the relaxed crystal, in optB88-vdW."], "values": {"bulk_modulus_in_GPa": 26, "shear_modulus_in_GPa": 25, "Young's_modulus_in_GPa": 57}, "structure": {"cell": {"a": 4.115, "b": 9.015, "c": 7.643}, "sites": [["Be", "4a", 0, 0, 0.25], ["Be", "8j", 0.125, 0.1678, 0], ["H", "8j", 0.2178, 0.8087, 0], ["H", "16k", 0.2244, 0.0878, 0.1518]], "relaxed_in": "optB88-vdW", "starting_structure": "a measured one from the Crystallography Open Database"}, "notes_on_the_results": {"notes": ["Elastic constants in GPa (atoms relaxed under strains of about 1%, x along a and y in the plane of a and b): C₁₁ = 48.9, C₁₂ = 1.3, C₁₃ = 2.3, C₂₂ = 70.1, C₂₃ = 13.2, C₃₃ = 90.7, C₄₄ = 32.8, C₅₅ = 14.5, C₆₆ = 22.9.", "A polycrystal, by Hill's mean: bulk modulus 25.8 GPa, shear modulus 25.4 GPa, Young's modulus 57.4 GPa, Poisson's ratio 0.13."]}, "run_times": {"this_calculation": ["The learned potential PET-OMat, finite-difference Hessian to precondition DFT's relaxation, 7 runs (18 atoms): 8 to 10 s each on 4 vCPUs, summing to 63 s.", "VASP, optB88-vdW relaxation in a fixed cell for the elastic constants, 7 runs (18 atoms, 144 k-points): from 38 s (2 steps) to 81 s (3 steps) on 32 vCPUs, summing to 7.8 min.", "Together these used 4.2 vCPU-hours."]}}